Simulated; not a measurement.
{"formula": "Fr2HgPo2", "space_group": "C2/m", "property": "effective masses", "method": {"name": "r²SCAN+rVV10 without spin–orbit coupling or phonons, as the bare bands' conductivity masses, averaged over each edge's carriers at 300 K", "program": "The DFT code and BoltzTraP2 26.3.1", "known_error": "Without spin–orbit coupling, masses in compounds of Tl, Pb, Bi, Po or At can be far off, and in our tests on two lead chalcogenides were about four times the measured ones or more."}, "notes": ["A carrier's mass is the harmonic mean over directions.", "The distance to the next band is the least at one k-point, among the states within 0.1 eV of the edge.", "Spin–orbit coupling on its heavy atoms can change the masses markedly.", "Coordinates of k are in the reciprocal axes of the conventional cell.", "The remaining notes are on the crystal's structure and ground state.", "Nearly all the compounds of Fr and Po from which the hull is built are copies of like elements' compounds, so a missing competing phase is likelier than usual.", "Without spin–orbit coupling, the gap in r²SCAN+rVV10 of a compound of Pb, Bi or Po can be far wider than the real one, as it is in PbTe and Bi₂Te₃.", "With spin–orbit coupling a gap in r²SCAN+rVV10 is usually too narrow, so it needn't be nearer the real one than the gap without."], "structure": {"cell": {"a": 16.672, "b": 6.241, "c": 5.166, "beta": 106.86}, "sites": [["Fr", "4i", 0.3533, 0, 0.118], ["Hg", "2a", 0, 0, 0], ["Po", "4i", 0.1487, 0, 0.3925]], "relaxed_in": "r²SCAN+rVV10", "starting_structure": "a guess, made by putting other elements into another crystal's structure, with its cell estimated from like compounds, by learned potentials and a fit to DFT's volumes"}, "values": {"electron_mass_mₑ": 0.25, "electron_masses_by_direction_mₑ": {"at 18° from the normal to the bc plane": 0.19, "along b": 0.25, "at 18° from c": 0.39}, "electron_density_of_states_mass_mₑ": 0.25, "effective_density_of_conduction_states_at_300_K_per_cm3": 3.2e+18, "conduction_bottom_at": "Γ", "distance_to_the_next_conduction_band_eV": 1.43, "hole_mass_mₑ": 0.67, "hole_masses_by_direction_mₑ": {"at 25° from [101]": 0.5, "along b": 0.54, "at 26° from c": 1.6}, "hole_density_of_states_mass_mₑ": 0.7, "effective_density_of_valence_states_at_300_K_per_cm3": 1.5e+19, "valence_top_at": "zone-boundary point k = (1, 0, 0)", "distance_to_the_next_valence_band_eV": 0.2}, "ground_state": {"method": "r²SCAN+rVV10", "program": "dft", "energy_above_hull_meV_per_atom": 24, "magnetic_order": "none"}, "run_times": {"this_property": ["r²SCAN+rVV10 single point with band energies (5 atoms, 36 k-points, bands at 58 k-points): 31 s on 4 vCPUs (Intel Xeon).", "r²SCAN+rVV10 single point with band energies, 5 runs (5 atoms, 36 k-points): from 12 s to 31 s (both of those: bands at 320 k-points) on 16 vCPUs, summing to 1.8 min.", "BoltzTraP2, band interpolation and Boltzmann transport (5 atoms, 4 bands, 745 irreducible k-points): 33 s on 4 vCPUs (AMD EPYC).", "Together these used 33 vCPU-minutes."]}}